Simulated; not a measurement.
{"formula": "ScZr2Ir", "space_group": "Immm", "property": "relaxed structure and formation energy", "method": {"name": "r²SCAN", "program": "dft", "known_error": "On alloys and other crystals with few anions or none in our tests, it missed measured formation enthalpies by 0.05 eV per atom and volumes by 1.5% on average. Its competing phases and elements may have used any of our builds. Put on one zero, their energies agreed within 0.13 meV per atom in nine of ten, but about one magnetic run in fifty ended in another state."}, "notes": ["A learned potential took the relaxation's first steps, and DFT finished it. No distortion of lower symmetry was looked for, except any that an order of spins or orbitals brings, so the crystal may be unstable against one.", "The values with spin–orbit coupling rest on a further run, with no atom moved. All the others leave it out.", "The hull is built from a list of measured and predicted phases of these elements, in the same method. Most of those were relaxed by a learned potential and then loosely by DFT, which in a few left the potential's cell as it was.", "In our tests the cohesive energies of 22 transition metals missed by 0.4 eV per atom on average, and a compound carries its elements' errors in proportion.", "The states at the Fermi level are averaged over about 0.1 eV.", "The formation energy is relative to hcp Sc (ferromagnetic in r²SCAN, unlike the real metal; the moments lower that metal by about 40 meV per Sc atom), ω-Zr (lower in r²SCAN than its usual form) and fcc Ir.", "Our list of phases has no other structure of this formula, so none was compared."], "values": {"formation_energy_eV_per_atom": -0.542, "energy_above_hull_meV_per_atom": 86, "cohesive_energy_eV_per_atom": 6.17, "band_gap_eV": 0.0, "states_at_fermi_level_per_eV_per_atom": 0.75, "unenhanced_sommerfeld_coefficient_mJ_per_K2_per_mol_of_atoms": 1.78, "density_g_per_cm3": 8.56, "volume_Å3_per_atom": 20.35, "magnetic_order": "none", "formation_energy_with_spin_orbit_eV_per_atom": -0.537, "band_gap_with_spin_orbit_eV": 0.0, "states_at_fermi_level_with_spin_orbit_per_eV_per_atom": 0.77, "dimensions_of_bonding": 3, "is_polar": false, "nearest_neighbours_Å": {"Zr–Ir": 2.73, "Sc–Ir": 2.96}, "neighbours": {"Sc": "4 Ir at 2.96 Å, 8 Zr (4 at 3.22 and 4 at 3.28 Å) and 2 Sc at 3.42 Å", "Zr": "2 Ir at 2.73 Å (77° apart), 6 Zr (4 at 3.04 and 2 at 3.42 Å) and 4 Sc (2 at 3.22 and 2 at 3.28 Å)", "Ir": "4 Zr at 2.73 Å and 4 Sc at 2.96 Å"}, "shortest_distances_of_other_pairs_Å": {"Ir–Ir": 3.42}, "lowest_mixture_of_other_formulas": [{"formula": "ScZrIr", "space_group": "Pnma", "share_of_atoms": 0.75, "formation_energy_eV_per_atom": -0.838, "structure_is_by_analogy": true}, {"formula": "Zr", "share_of_atoms": 0.25}], "energy_above_that_mixture_meV_per_atom": 86}, "structure": {"cell": {"a": 3.415, "b": 4.835, "c": 9.859}, "sites": [["Sc", "2a", 0, 0, 0], ["Zr", "4j", 0.5, 0, 0.2841], ["Ir", "2c", 0.5, 0.5, 0]], "relaxed_in": "r²SCAN", "before_relaxation": {"source": "a calculated one from the Alexandria database", "space_group": "Immm", "cell": {"a": 3.404, "b": 4.85, "c": 9.885}, "sites": [["Sc", "2a", 0, 0, 0], ["Zr", "4j", 0.5, 0, 0.2803], ["Ir", "2c", 0.5, 0.5, 0]]}}, "notes_on_the_results": {"notes": ["No lower state came from starting with parallel or opposed spins."]}, "run_times": {"relaxation_and_ground_state": ["The learned potential PET-MAD, first guess at the structure, which DFT may not use (4 atoms): 14 s on 4 vCPUs (AMD EPYC).", "r²SCAN single point, 16 runs: from 6 s (4 atoms, 120 k-points, spin-polarised) to 21 s (8 atoms, 216 k-points, spin-polarised, light settings) on 4 vCPUs, summing to 3.1 min.", "r²SCAN single point (8 atoms, 240 k-points, spin-polarised, light settings): 7 s on 16 vCPUs (Intel Xeon).", "r²SCAN relaxation (4 atoms, 480 k-points, 6 steps): 14 s on 4 vCPUs (AMD EPYC).", "r²SCAN relaxation (4 atoms, 2,560 k-points, 6 steps): 16 s on 16 vCPUs (AMD EPYC).", "r²SCAN single point with band energies (4 atoms, 540 k-points, bands at 408 k-points): 12 s on 4 vCPUs (Intel Xeon).", "r²SCAN single point with density of states (4 atoms, 2,000 k-points): 25 s on 4 vCPUs (Intel Xeon).", "r²SCAN+SOC single point with density of states (4 atoms, 2,000 k-points): 21 s on 16 vCPUs (AMD EPYC).", "Together these used 29 vCPU-minutes."]}}